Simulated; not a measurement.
{"formula": "SrCrO4", "space_group": "P2_1/c", "property": "an insulator's quasiparticle gap, as photoemission measures it", "method": {"name": "G₀W₀, starting from the crystal as relaxed in r²SCAN", "program": "dft", "settings": {"start": "r²SCAN"}, "as_run": ["G₀W₀ from r²SCAN, by the DFT code, on the structure that r²SCAN relaxed in the DFT code, with the screening's full dependence on frequency and without spin–orbit coupling or phonons."], "by_quantity": ["band gap, least direct gap: G₀W₀ from r²SCAN"], "in_general": "One step of many-body perturbation theory corrects a starting functional's band edges for screened exchange and correlation. Excitons, phonons and spin–orbit coupling, which usually lower absorption edges, are left out. Started from r²SCAN it averaged 0.1 eV above 24 simple solids' measured gaps, and started from HSE06 0.3, scattering by 0.2. Those tests extrapolated the basis, where this calculation takes the DFT code's correction for it, and their errors needn't hold where compact d or f levels form a band edge. The DFT code calculates the quasiparticle levels. Our own scripts extrapolate them in k-points, apply the DFT code's correction for the incomplete basis, interpolate the corrections onto the crystal's denser bands, and for heavy atoms may estimate spin–orbit coupling from its effect in r²SCAN."}, "notes": ["G₀W₀ from r²SCAN, by the DFT code, on the structure that r²SCAN relaxed in the DFT code, with the screening's full dependence on frequency and without spin–orbit coupling or phonons."], "caution": "Some of these results are doubtful; see the notes after them.", "structure": {"cell": {"a": 6.734, "b": 7.392, "c": 8.595, "beta": 126.57}, "sites": [["Sr", "4e", 0.1709, 0.1578, 0.2731], ["Cr", "4e", 0.3119, 0.6652, 0.1971], ["O", "4e", 0.1199, 0.6618, 0.6197], ["O", "4e", 0.2003, 0.5046, 0.2568], ["O", "4e", 0.33, 0.6019, 0.0238], ["O", "4e", 0.4071, 0.2202, 0.1217]], "relaxed_in": "r²SCAN", "starting_structure": "a measured one from the Crystallography Open Database"}, "values": {"band_gap_by_G₀W₀_from_r²SCAN_in_eV": 5.06, "least_direct_gap_by_G₀W₀_from_r²SCAN_in_eV": 5.1, "excess_of_the_least_direct_gap_over_the_band_gap_by_G₀W₀_from_r²SCAN_in_eV": 0.04}, "notes_on_the_results": {"notes": ["Band gap by G₀W₀: 5.06 eV, indirect, from the zone-boundary point k = (0.5, 0, 0) to Γ. The least direct gap is 5.10 eV, at the zone-boundary point k = (0.5, 0, 0). Other k-points, in another valley or along a flat band, lie so near an edge in energy that whether the gap is direct is too close to tell. Taken at face value, the valence band is 0.04 eV lower at Γ than at the zone-boundary point k = (0.5, 0, 0), and the conduction band is about as high at a point near k = (0.1, 0.17, 0.13) as at Γ. In r²SCAN the conduction-band bottom is at a point near k = (0.1, 0.17, 0.13), where G₀W₀'s band is too near its own bottom to tell which is lower. Here k is in the reciprocal axes of the conventional cell.", "In r²SCAN, G₀W₀'s two edge states lie 3.14 eV apart. With bare exact exchange in place of r²SCAN's exchange and correlation they would lie 14.6 eV apart, so screening takes back 9.5 eV. The quasiparticles' weights Z are 0.74 at the top and 0.75 at the bottom.", "Convergence: 20 k-points, with the screening and the empty bands cut off at 100 eV, give an unconverged 5.53 eV between the final edge states. Extrapolating the mesh, from 8 and 20 points, changes that by 0.00 eV. The DFT code's own correction for the incomplete basis, taken from two further runs on that finer mesh, one without it and one with it and with the program's own choice of bands and screening cutoff, changes those states' separation by −0.48 eV. An edge lies between the mesh's points, where the correction is interpolated. The numerical error is about ±0.25 eV, mostly from the basis. That error's share from the basis isn't measured for this crystal, but is taken as 40% of the correction, and at least 0.25 eV.", "The compact d levels of Cr converge very slowly with the basis in GW, so where they form a band edge, the gap rests on the DFT code's correction for that basis, and may be off by a few tenths of an eV. But its accuracy isn't established for Cr, where the error may be larger. Spin–orbit coupling changes r²SCAN's gap by under 0.02 eV."], "on_the_method": {"caveats": ["The compact d levels of Cr converge very slowly with the basis in GW, so where they form a band edge, the gap rests on the DFT code's correction for that basis, and may be off by a few tenths of an eV. But its accuracy isn't established for Cr, where the error may be larger.", "An edge lies between the mesh's points, where the correction is interpolated. The numerical error is about ±0.25 eV, mostly from the basis. That error's share from the basis isn't measured for this crystal, but is taken as 40% of the correction, and at least 0.25 eV."], "uncertainty_of_the_calculation": {"band gap": "0.25 eV"}}}, "run_times": {"this_calculation": ["G₀W₀@r²SCAN quasiparticle energies with their ground state (24 atoms, 8 k-points, 876 bands, 100 eV screening cutoff): 41 s on 4 vCPUs (AMD EPYC).", "G₀W₀@r²SCAN quasiparticle energies with their ground state (24 atoms, 20 k-points, 876 bands, 100 eV screening cutoff): 44 s on 16 vCPUs (AMD EPYC).", "G₀W₀@r²SCAN quasiparticle energies without the basis correction, with their ground state (24 atoms, 20 k-points, 876 bands, 100 eV screening cutoff): 80 s on 16 vCPUs (Intel Xeon).", "G₀W₀@r²SCAN quasiparticle energies with the basis correction, with their ground state (24 atoms, 20 k-points, 574 bands, 101 eV screening cutoff): 2.3 min on 16 vCPUs (Intel Xeon).", "r²SCAN single point with band energies, 2 runs (24 atoms, 36 k-points): 8 s (bands at 3 k-points) and 19 s (bands at 6 k-points) on 4 vCPUs (Intel Xeon).", "r²SCAN+SOC single point with band energies (24 atoms, 36 k-points, with a search for the band edges over many further k-points): 24 s on 16 vCPUs (AMD EPYC).", "Together these used 81 vCPU-minutes."]}}